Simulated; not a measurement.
{"formula": "SrCdOSe", "space_group": "P6_3mc", "property": "band gap", "method": {"name": "HSE06, without phonons or spin–orbit coupling, but for the values that name the coupling", "program": "dft", "known_error": "In our tests on 150 semiconductors to which it gave 1 to 4 eV, HSE06 missed the measured gap by 0.3 eV on average, and was up to about 1 eV too narrow in ionic ones."}, "notes": ["The change that spin–orbit coupling makes to the gap is from HSE06 made self-consistent with it.", "In our tests on 16 gaps under 4 eV, HSE06 with the coupling was 0.2 eV narrower than measured on average, and it can be 1 eV narrower in an ionic crystal."], "structure": {"cell": {"a": 4.127, "c": 12.531}, "sites": [["Sr", "2b", "1/3", "2/3", 0], ["Cd", "2a", 0, 0, 0.2227], ["O", "2a", 0, 0, 0.0534], ["Se", "2b", "1/3", "2/3", 0.3157]], "relaxed_in": "r²SCAN", "starting_structure": "a calculated one from the Open Quantum Materials Database"}, "values": {"band_gap_eV": 2.45, "gap_type": "direct", "valence_top_at": "Γ", "conduction_bottom_at": "Γ", "least_direct_gap_eV": 2.45, "band_gap_with_spin_orbit_eV": 2.32, "least_direct_gap_with_spin_orbit_eV": 2.32}, "ground_state": {"method": "r²SCAN", "program": "dft", "energy_above_hull_meV_per_atom": 3, "band_gap_eV": 1.97, "magnetic_order": "none"}, "run_times": {"this_property": ["HSE06 single point (8 atoms, 72 k-points): 11 s on 16 vCPUs (AMD EPYC).", "r²SCAN+SOC single point with band energies (8 atoms, 50 k-points, with a search for the band edges over many further k-points): 5 s on 16 vCPUs (Intel Xeon).", "HSE06+SOC single point (8 atoms, 72 k-points): 52 s on 16 vCPUs (AMD EPYC).", "Together these used 18 vCPU-minutes."]}}